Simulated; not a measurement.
{"formula": "FeInO3", "space_group": "R-3", "property": "band gap", "method": {"name": "HSE06, without phonons or spin–orbit coupling", "program": "dft", "known_error": "In our tests on 44 magnetic insulators of 3d metals, HSE06 missed the measured gap, mostly an edge of absorption, by 0.7 eV on average, and was usually too wide."}, "notes": ["Whether the gap is direct is judged in the zone of the magnetic cell, which is twice as large as the crystal's primitive cell and folds its bands.", "Excitations within a partly filled d shell can absorb light far below this gap.", "HSE06 with spin–orbit coupling isn't set up here for magnets.", "Spin–orbit coupling, which is left out, may change this gap.", "The remaining notes are on the crystal's structure and ground state.", "r²SCAN+U can choose the wrong magnetic order, or give one to a crystal that really has none."], "values": {"band_gap_eV": 3.48, "gap_type": "indirect", "least_direct_gap_eV": 3.59, "band_gap_with_spin_orbit_eV": null, "sizes_of_the_largest_moments_within_atomic_spheres_μB": {"Fe": 4.03, "O": 0.18}}, "structure": {"cell": {"a": 5.288, "c": 14.219}, "sites": [["Fe", "6c", 0, 0, 0.1476], ["In", "6c", 0, 0, 0.3599], ["O", "18f", 0.019, 0.309, 0.7535]], "relaxed_in": "r²SCAN+U (U = 2.5 eV on Fe)", "starting_structure": "a calculated one from the Alexandria database"}, "ground_state": {"method": "r²SCAN+U", "program": "dft", "energy_above_hull_meV_per_atom": 54, "band_gap_eV": 2.46, "magnetic_order": "antiferromagnetic"}, "notes_on_the_results": {"notes": ["The remaining notes are on the crystal's structure and ground state.", "Another structure of this formula, a measured one (COD 2009424) in space group P6_3/mmc, lies 42 meV per atom below the crystal."]}, "run_times": {"this_property": ["HSE06 single point with band energies (20 atoms, 32 k-points, bands at 2 k-points, spin-polarised): 45 s on 16 vCPUs (AMD EPYC)."]}}